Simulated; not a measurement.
{"formula": "Ba2CoWO6", "space_group": "Fm-3m", "property": "relaxed structure and ground state", "method": {"name": "HSEsol", "program": "dft", "in_general": "The crystal is relaxed with density functional theory in a plane-wave PAW code, using HSEsol, a hybrid of PBEsol with a quarter of exact exchange at short range, with spin. DFT starts from a learned potential's guess (PET-MAD or PET-OMat) where that lies near the starting structure, and from the starting structure too where the guess goes far. A few collinear magnetic orders are tried wherever a moment survives, and the relaxation keeps the starting symmetry unless such an order lowers it. All this is at 0 K, for perfectly ordered crystals, without zero-point energy, spin–orbit coupling, a Hubbard U or long-range dispersion forces. Here r²SCAN relaxes each crystal first and searches its magnetic orders. HSEsol then relaxes it again on a coarser k-mesh, and its energy is corrected to the usual mesh by the change that r²SCAN shows between the two. In HSE06, where we tested it, that leaves an error of about 2 meV per atom in an insulator, and up to 20 in a metal. Where both functionals give a crystal no moments and a gap of over 0.15 eV, and r²SCAN shows that the coarser mesh displaces its structure, that is corrected in the same way.", "caveats": ["The hcp Co that was compared keeps the crystal's symmetry. In our tests in HSE06, a state of its d orbitals with lower symmetry lay up to 0.11 eV per atom below that, though still above fcc Co.", "HSEsol keeps HSE06's screening length, which HSE06's authors chose partly by its agreement with 13 solids' measured band gaps, and this crystal may have been among them."]}, "notes": ["The hcp Co that was compared keeps the crystal's symmetry. In our tests in HSE06, a state of its d orbitals with lower symmetry lay up to 0.11 eV per atom below that, though still above fcc Co."], "structure": {"cell": {"a": 8.024}, "sites": [["Ba", "8c", 0.25, 0.25, 0.25], ["Co", "4a", 0, 0, 0], ["W", "4b", 0.5, 0.5, 0.5], ["O", "24e", 0.2621, 0, 0]], "relaxed_in": "HSEsol", "starting_structure": "a measured one from the Crystallography Open Database", "before_relaxation": {"space_group": "Fm-3m", "cell": {"a": 8.108}, "sites": [["Ba", "8c", 0.25, 0.25, 0.25], ["Co", "4a", 0, 0, 0], ["W", "4b", 0.5, 0.5, 0.5], ["O", "24e", 0.2625, 0, 0]]}}, "values": {"volume_Å3_per_atom": 12.91, "density_g_per_cm3": 7.89, "formation_energy_eV_per_atom": -2.628, "band_gap_eV": 2.66, "least_direct_gap_eV": 3.26, "magnetic_order": "ferromagnetic", "net_spin_moment_μB_per_formula_unit": 3.0, "largest_atomic_spin_moment_μB": 2.65}, "measured": ["Measured at an unlisted temperature: a = 8.108 Å (Martínez-Lope et al., European Journal of Inorganic Chemistry, page 2463, 2002; COD 4031514). The relaxed volume is 3.1% smaller. In the measured cell, the relaxed fractional coordinates put every atom within 0.01 Å of its measured place."], "notes_on_the_results": {"notes": ["Relaxed Ba₂CoWO₆: space group Fm-3m, 10 atoms in the primitive cell, 12.91 Å³ per atom, 7.89 g/cm³", "Neighbours: Ba has 12 O at 2.84 Å [BaO₁₂ cuboctahedron]. Co has 6 O at 2.10 Å [CoO₆ octahedron]. W has 6 O at 1.91 Å [WO₆ octahedron]. O has 1 W at 1.91 Å, 1 Co at 2.10 Å (W–O–Co 180°) and 4 Ba at 2.84 Å. The shortest Ba–Co distance is 3.47 Å and Ba–W 3.47 Å.", "Formation energy: −2.628 eV per atom, from bcc Ba (space group Im-3m), ferromagnetic fcc Co (space group Fm-3m; HSEsol puts this form 172 meV per atom lower than hcp Co), bcc W (space group Im-3m) and O₂ molecules.", "Magnetism: undecided, since HSEsol can't rank its best parallel and opposed orders. The results here are for the one that is ferromagnetic, with a net moment of 3.00 μB per formula unit (μ₀M = 0.271 T). The moments within atomic spheres, whose radii are about 0.4 of each atom's shortest bond and so grow with it, are Co 2.65, O 0.04 μB. r²SCAN searched the magnetic orders from 11 collinear starts, and its best with opposed spins was then relaxed in HSEsol, as were parallel spins. In HSEsol it lies 0.1 meV per Co below them, which is too little to rank them. The hybrid's coarser k-mesh shifts r²SCAN's own difference between the two by 312 meV per Co, and may shift the hybrid's by much of that. So that difference isn't given as the energy between orders. In r²SCAN itself, the best order with opposed spins lies 1.2 meV per Co above parallel spins.", "This order strains the crystal by up to 0.2%, which is averaged out in the structure above.", "r²SCAN had relaxed the crystal to 13.30 Å³ per atom.", "Band gap (HSEsol): 2.66 eV, indirect, from X to Γ. Both edges belong to the minority spin. The least direct gap within one spin is 3.26 eV, at X. On this structure r²SCAN's gap is 0.63 eV, and its least direct gap within one spin is 1.34 eV."]}, "run_times": {"this_calculation": ["r²SCAN single point, 17 runs: from 3 s (10 atoms, 5×5×5 k-mesh, light settings) to 79 s (20 atoms, 32 k-points, spin-polarised) on 4 vCPUs, summing to 5.3 min.", "r²SCAN single point, 5 runs (20 atoms, spin-polarised): from 7 s (54 k-points, light settings) to 1.7 min (150 k-points) on 16 vCPUs, summing to 3.0 min.", "r²SCAN relaxation, 4 runs (spin-polarised): from 25 s (10 atoms, 5×5×5 k-mesh, 7 steps) to 3.6 min (20 atoms, 72 k-points, 6 steps) on 16 vCPUs (AMD EPYC), summing to 5.7 min.", "r²SCAN relaxation, with its SCF unconverged (20 atoms, 72 k-points, spin-polarised): 40 s on 16 vCPUs (AMD EPYC).", "HSEsol single point, 4 runs (spin-polarised): from 28 s (10 atoms, 4×4×4 k-mesh) to 6.4 min (20 atoms, 32 k-points) on 16 vCPUs (AMD EPYC), summing to 9.4 min.", "PBEsol+U single point, 4 runs (spin-polarised): from 5 s (10 atoms, 16 k-points) to 22 s (20 atoms, 8 k-points) on 4 vCPUs (AMD EPYC), summing to 46 s.", "PBEsol+U search for the lowest filling of the orbitals, 2 runs (spin-polarised, light settings): 12 s (10 atoms, 16 k-points) and 47 s (20 atoms, 8 k-points) on 4 vCPUs (AMD EPYC).", "HSEsol single point, with its SCF unconverged, 2 runs (20 atoms, 32 k-points, spin-polarised): 54 to 77 s each on 16 vCPUs (AMD EPYC).", "HSEsol relaxation, 2 runs (spin-polarised, 6 steps): 3.1 min (10 atoms, 4×4×4 k-mesh) and 32 min (20 atoms, 32 k-points) on 16 vCPUs.", "r²SCAN single point with band energies (10 atoms, 7×7×7 k-mesh, bands at 114 k-points, spin-polarised): 11 s on 16 vCPUs (AMD EPYC).", "r²SCAN single point with band energies (10 atoms, 7×7×7 k-mesh, bands at 9 k-points, spin-polarised): 29 s on 4 vCPUs (AMD EPYC).", "Together these used 16 vCPU-hours."]}}